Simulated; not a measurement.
{"formula": "Ti", "space_group": "Fmmm", "property": "phonon spectrum", "method": {"name": "harmonic phonons by finite displacements in r²SCAN", "program": "Our DFT code for the forces and phonopy 4.13 for the interpolation, with our own scripts for the force constants and sums", "known_error": "In our tests of r²SCAN, 11 of 136 crystals with a measured structure had an imaginary mode, and in 7 crystals whose lowest mode was at 20i to 73i cm⁻¹, VASP's lay within 9 cm⁻¹ of it."}, "notes": ["The force constants are from frozen waves at 18 distinct wavevectors, on a superlattice that is at least 10 Å across.", "The electrons are smeared by 0.15 eV, which weakens any anomaly that comes from the Fermi surface.", "The zone's boundary is listed only where a wave doubles the cell.", "The k-points can move a metal's low modes far: in our tests a denser mesh raised one by half in one metal, and made a large imaginary one real in another.", "The spectrum is that of this magnetic state, and weak moments that the real metal lacks could hide an instability.", "The dispersion's lines are in the reciprocal axes of the conventional cell, and run from Γ up to the wave that doubles the primitive cell. A point with * is interpolated, which is least sure for the lowest branches, and can make a real mode imaginary.", "A negative frequency is an imaginary one.", "Wavevectors q are in the reciprocal axes of the conventional cell.", "The remaining notes are on the crystal's structure and ground state.", "A non-collinear magnetic order, of which none was calculated, may be lower.", "r²SCAN can give a metal moments that are too large, or that the real one lacks, and can choose the wrong order."], "caution": "Some of these results are doubtful; see the notes after them.", "structure": {"cell": {"a": 3.405, "b": 4.309, "c": 4.805}, "sites": [["Ti", "4a", 0, 0, 0]], "relaxed_in": "r²SCAN", "starting_structure": "a calculated one from the Materials Project"}, "values": {"has_imaginary_modes": true, "most_imaginary_frequency_cm-1": -98, "most_imaginary_at": "q = (0, 1, 0)", "highest_frequency_cm-1": 267, "frequencies_at_zone_boundary_cm-1": {"q = (0, 1, 0)": [-98, 244, 246], "q = (1/2, 1/2, 1/2)": [-30, 179, 236], "q = (0, 0, 1)": [97, 153, 179], "q = (1, 0, 0)": [210, 242, 267]}, "dispersion_cm-1": {"(ζ, 0, 0)": {"ζ = 0": [0, 0, 0], "ζ = 1/4*": [77, 78, 134], "ζ = 1/2": [148, 178, 210], "ζ = 3/4*": [202, 239, 246], "ζ = 1": [210, 242, 267]}, "(0, ζ, 0)": {"ζ = 0": [0, 0, 0], "ζ = 1/4*": [22, 74, 114], "ζ = 1/2": [-32, 140, 196], "ζ = 3/4*": [-80, 210, 235], "ζ = 1": [-98, 244, 246]}, "(0, 0, ζ)": {"ζ = 0": [0, 0, 0], "ζ = 1/6*": [-7, 33, 71], "ζ = 1/4*": [3, 51, 101], "ζ = 1/2": [44, 109, 160], "ζ = 3/4*": [81, 159, 164], "ζ = 1": [97, 153, 179]}}, "density_of_states": {"bin_width_cm-1": 20, "percent_of_modes": [1, 2, 4, 5, 7, 7, 7, 9, 12, 13, 11, 11, 9, 0], "percent_imaginary": 1.5}, "mean_frequency_cm-1": null, "zero_point_energy_meV_per_atom": null, "vibrational_entropy_J_per_K_mol_atoms": null, "isochoric_heat_capacity_J_per_K_mol_atoms": null}, "ground_state": {"method": "r²SCAN", "program": "our DFT code", "energy_above_hull_meV_per_atom": 81, "magnetic_order": "antiferromagnetic"}, "notes_on_the_results": {"notes": ["The imaginary modes weren't calculated again with more k-points, although too few can make one where the bands are steep.", "There are imaginary modes at 3 of the 18 wavevectors that were calculated. The lowest calculated mode is 98i cm⁻¹ at the zone-boundary point q = (0, 1, 0). It moves the atoms mostly along c. So in r²SCAN the crystal would distort at 0 K, but that functional can invent such a mode in a magnetic metal. In our test it gave a stable ferromagnet (hcp Co) a mode of about 250i cm⁻¹ in two codes, where PBEsol has a real one at 266 cm⁻¹.", "The sums over the modes don't count as values, since they need every mode to be real. With every imaginary mode, which is 1.5% of all, taken as a real one of the same size, the sums over the zone give a mean frequency of 161 cm⁻¹, a zero-point energy of 29.9 meV per atom, and at 298 K an entropy of 34.8 and a heat capacity of 23.6 J/(K·mol of atoms).", "The forces are those of its calculated antiferromagnetic order at 0 K.", "The remaining notes are on the crystal's structure and ground state.", "The crystal's relaxation began in space group Im-3m with 1 atom in the primitive cell, and didn't keep that symmetry.", "The crystal lies 81 meV per atom above another structure of this formula, one from the Materials Project in space group P6/mmm.", "Against the structure on which the magnetic orders were first compared, the lowest one's relaxation strains the crystal by up to 7.8%."]}, "run_times": {"this_property": ["Our DFT code, r²SCAN single point, 26 runs (spin-polarised): from 18 s (4 atoms, 3,200 k-points) to 2.5 min (8 atoms, 1,600 k-points) on 16 vCPUs (AMD EPYC), summing to 35 min.", "phonopy, phonon spectrum and thermal properties from given force constants (1 atom): 2 s on 4 vCPUs (AMD EPYC).", "phonopy, phonon density of states from given force constants (1 atom): 2 s on 4 vCPUs (AMD EPYC).", "phonopy, phonon dispersion from given force constants (1 atom): 2 s on 4 vCPUs (AMD EPYC).", "Together these used 9.3 vCPU-hours."]}}